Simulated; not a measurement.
{"formula": "Li2NiMn2O6", "space_group": "Cmce", "property": "Bader charges", "method": {"name": "r²SCAN+U (U = 2.4 eV on Ni and 1.7 eV on Mn), with Bader's analysis of the density", "program": "our DFT code", "known_error": "In our tests on over 100 crystals, our DFT code's and VASP's mean charges of an element differed by 0.01 e in the median, and by about 0.3 e at most, in perchlorates, where our DFT code's match a calculation with all the electrons."}, "notes": ["Sites are numbered by element in the order of the structure's list, and are given only where an element's atoms differ by 0.05 e or more.", "A Bader charge is not an oxidation state: in a salt it's usually smaller, and in an alloy it also counts how the atoms share the space.", "Our own script averages the atoms' charges, and gives any maximum of the density on a bond between two like atoms of a non-metal or metalloid to those atoms.", "The remaining notes are on the crystal's structure and ground state.", "In our tests on oxides, the gap in r²SCAN with a U missed measured ones by 0.5 eV on average, and was about as often too wide as too narrow.", "r²SCAN+U can choose the wrong magnetic order, or give one to a crystal that really has none."], "caution": "The crystal's structure or ground state is in some doubt; see the notes after the results.", "values": {"mean_charges_e": {"Li": 0.91, "Ni": 1.32, "Mn": 1.97, "O": -1.18}, "charges_of_unlike_sites_e": {"O1": -1.09, "O2": -1.22}, "mean_basin_volumes_Å3": {"Li": 3.2, "Ni": 8.7, "Mn": 6.6, "O": 13.3}}, "structure": {"cell": {"a": 8.635, "b": 4.976, "c": 10.087}, "sites": [["Li", "8e", 0.25, 0.0802, 0.25], ["Ni", "4a", 0, 0, 0], ["Mn", "8d", 0.3372, 0, 0], ["O", "8f", 0, 0.1483, 0.5992], ["O", "16g", 0.1812, 0.1778, 0.8951]], "relaxed_in": "r²SCAN+U (U = 2.4 eV on Ni and 1.7 eV on Mn)", "starting_structure": "a measured one from the Crystallography Open Database"}, "ground_state": {"method": "r²SCAN+U", "program": "our DFT code", "energy_above_hull_meV_per_atom": 85, "magnetic_order": "antiferromagnetic", "kind_of_order_is_decided_in_this_method": false}, "notes_on_the_results": {"notes": ["The remaining notes are on the crystal's structure and ground state.", "The magnetic order is undecided, since the lowest states are too close to rank with confidence.", "The gap depends on the order: in r²SCAN+U and on the same k-points, another state, with a net moment of 4.0 μB per formula unit, has a gap that is 0.07 eV narrower."]}, "run_times": {"this_property": ["Our DFT code, r²SCAN+U single point with Bader charges (22 atoms, 192 k-points, spin-polarised): 52 s on 16 vCPUs (AMD EPYC)."]}}